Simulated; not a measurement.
{"formula": "SrSb2B4O12", "space_group": "C2/c", "property": "relaxed structure and formation energy", "method": {"name": "r²SCAN", "program": "dft", "known_error": "On oxides and halides in our tests, it missed measured formation enthalpies by 0.07 eV per atom and volumes by 1% on average. Its competing phases and elements may have used any of our builds. Put on one zero, their energies agreed within 0.13 meV per atom in nine of ten, but about one magnetic run in fifty ended in another state."}, "notes": ["A learned potential took the relaxation's first steps, and DFT finished it. No distortion of lower symmetry was looked for, except any that an order of spins or orbitals brings, so the crystal may be unstable against one.", "The values with spin–orbit coupling rest on a further run, with no atom moved. All the others leave it out.", "The hull is built from a list of measured and predicted phases of these elements, in the same method. Most of those were relaxed by a learned potential and then loosely by DFT, which in a few left the potential's cell as it was.", "A label such as Sb1 counts that element's sites, in the structure's order.", "Our list of phases has no other structure of this formula, so none was compared.", "The gap in r²SCAN is typically 20 to 30% too narrow, by our tests."], "values": {"formation_energy_eV_per_atom": -2.331, "energy_above_hull_meV_per_atom": 0, "cohesive_energy_eV_per_atom": 5.79, "band_gap_eV": 4.29, "gap_is_direct": false, "least_direct_gap_eV": 4.55, "density_g_per_cm3": 4.28, "volume_Å3_per_atom": 11.56, "magnetic_order": "none", "formation_energy_with_spin_orbit_eV_per_atom": -2.326, "band_gap_with_spin_orbit_eV": 4.3, "least_direct_gap_with_spin_orbit_eV": 4.55, "dimensions_of_bonding": 3, "is_polar": false, "nearest_neighbours_Å": {"B–O": 1.35, "Sb–O": 1.95, "Sr–O": 2.7}, "neighbours": {"Sr": "12 O (6 at 2.70 to 2.77 and 6 at 3.15 to 3.19 Å) [2 more O at 3.62 Å]", "Sb1 and Sb2": "6 O at 1.95 to 1.99 Å [SbO₆ octahedron, angles 80 to 97°]", "B1 and B2": "3 O at 1.35 to 1.39 Å", "O1 and O6": "1 B at 1.35 to 1.36 Å, 1 Sb at 1.97 to 1.98 Å (B–O–Sb 124 to 125°) and 1 Sr at 3.15 to 3.19 Å", "O2": "2 B at 1.39 Å (127° apart) and 1 Sr at 3.15 Å", "O3 and O4": "1 B at 1.36 Å, 1 Sb at 1.99 Å (B–O–Sb 128 to 130°) and 1 Sr at 2.73 to 2.77 Å", "O5": "2 Sb at 1.95 and 1.96 Å (135° apart) and 1 Sr at 2.70 Å"}, "shortest_distances_of_other_pairs_Å": {"Sr–B": 3.34, "Sb–Sb": 3.61, "Sr–Sb": 3.87}, "lowest_mixture_of_other_formulas": [{"formula": "B2O3", "space_group": "P3_121", "share_of_atoms": 0.526, "formation_energy_eV_per_atom": -2.544, "structure_is_from": "the Materials Project"}, {"formula": "SrSb2O6", "space_group": "P-31m", "share_of_atoms": 0.474, "formation_energy_eV_per_atom": -2.081, "structure_is_from": "the Materials Project"}], "energy_above_that_mixture_meV_per_atom": -6}, "structure": {"cell": {"a": 6.787, "b": 11.693, "c": 11.272, "beta": 100.93}, "sites": [["Sr", "4e", 0, 0.5351, 0.25], ["Sb", "4c", 0.25, 0.25, 0], ["Sb", "4e", 0, 0.1944, 0.25], ["B", "8f", 0.1222, 0.0248, 0.8916], ["B", "8f", 0.1527, 0.1672, 0.6164], ["O", "8f", 0.0361, 0.2581, 0.576], ["O", "8f", 0.0773, 0.0569, 0.6206], ["O", "8f", 0.1468, 0.325, 0.3387], ["O", "8f", 0.1712, 0.0786, 0.3499], ["O", "8f", 0.2063, 0.1815, 0.1514], ["O", "8f", 0.2201, 0.4063, 0.0626]], "relaxed_in": "r²SCAN", "before_relaxation": {"source": "a guess, made by putting other elements into another crystal's structure, and relaxing or resizing it with learned potentials", "space_group": "C2/c", "cell": {"a": 6.891, "b": 11.705, "c": 11.182, "beta": 102.45}, "sites": [["Sr", "4e", 0, 0.5439, 0.25], ["Sb", "4c", 0.25, 0.25, 0], ["Sb", "4e", 0, 0.1951, 0.25], ["B", "8f", 0.1248, 0.0251, 0.8912], ["B", "8f", 0.1485, 0.1677, 0.6214], ["O", "8f", 0.0305, 0.2602, 0.5891], ["O", "8f", 0.0723, 0.0579, 0.6222], ["O", "8f", 0.1506, 0.3256, 0.3397], ["O", "8f", 0.1727, 0.0784, 0.3505], ["O", "8f", 0.1956, 0.181, 0.1483], ["O", "8f", 0.2178, 0.4065, 0.0608]]}}, "notes_on_the_results": {"notes": ["Through its 12 O, Sr shares edges with 5 Sb and 4 B, and corners with 2 Sb and 4 B. Through its 6 O, Sb1 shares edges with 2 Sr, and corners with 2 Sr, 2 Sb (Sb–O–Sb 135°) and 4 B. Through its 6 O, Sb2 shares edges with 3 Sr, and corners with 2 Sb (Sb–O–Sb 135°) and 4 B. Through its 3 O, each B shares an edge with 1 Sr, and corners with 1 Sr, 2 Sb and 1 B (B–O–B 127°).", "The formation energy is relative to fcc Sr (ferromagnetic in r²SCAN, unlike the real metal; the moments lower that metal by about 8 meV per Sr atom), rhombohedral Sb, α-rhombohedral B and O₂ molecules.", "The relaxed crystal is itself among the listed phases, one built by analogy with a form of BaSb₂B₄O₁₂.", "No moments survive from a start with parallel spins.", "The band gap is indirect, from the zone-boundary point k = (0, 1, 0) to Γ. The least direct gap lies at a point near k = (0, 0.13, 0). Here k is in the reciprocal axes of the conventional cell."]}, "run_times": {"relaxation_and_ground_state": ["The learned potential PET-MAD, first guess at the structure, which DFT may not use (38 atoms): 13 s on 4 vCPUs (Intel Xeon).", "r²SCAN single point, 2 runs (38 atoms): 14 s (24 k-points, spin-polarised) and 25 s (108 k-points) on 16 vCPUs (AMD EPYC).", "r²SCAN single point (38 atoms, 18 k-points): 17 s on 4 vCPUs (AMD EPYC).", "r²SCAN relaxation (38 atoms, 24 k-points, 7 steps): 20 s on 16 vCPUs (AMD EPYC).", "r²SCAN single point with band energies, 3 runs (38 atoms, 24 k-points): from 10 s (bands at 15 k-points) to 25 s (bands at 76 k-points) on 16 vCPUs (AMD EPYC), summing to 51 s.", "r²SCAN+SOC single point with band energies (38 atoms, 18 k-points, bands at 13 k-points): 27 s on 16 vCPUs (AMD EPYC).", "Together these used 39 vCPU-minutes."]}}